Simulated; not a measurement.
{"formula": "Ag2ZrF8", "space_group": "P-3m1", "property": "band gap", "method": {"name": "HSE06, without phonons or spin–orbit coupling", "program": "dft", "known_error": "We have no test on such magnets, and in our tests on 44 magnetic insulators of 3d metals HSE06 missed the measured gap by 0.7 eV on average."}, "notes": ["Whether the gap is direct is judged in the zone of the magnetic cell, which is twice as large as the crystal's primitive cell and folds its bands.", "The remaining notes are on the crystal's structure and ground state.", "r²SCAN can choose the wrong magnetic order, or give one to a crystal that really has none."], "values": {"band_gap_eV": 2.78, "gap_type": "direct", "least_direct_gap_eV": 2.78, "sizes_of_the_largest_moments_within_atomic_spheres_μB": {"Ag": 0.58}}, "structure": {"cell": {"a": 6.789, "c": 4.148}, "sites": [["Ag", "2d", "1/3", "2/3", 0.2633], ["Zr", "1a", 0, 0, 0], ["F", "2d", "1/3", "2/3", 0.7632], ["F", "6i", 0.1456, 0.8544, 0.2547]], "relaxed_in": "r²SCAN", "starting_structure": "a calculated one from the Alexandria database"}, "ground_state": {"method": "r²SCAN", "program": "dft", "energy_above_hull_meV_per_atom": 124, "band_gap_eV": 0.88, "magnetic_order": "antiferromagnetic"}, "run_times": {"this_property": ["HSE06 single point with band energies (22 atoms, 18 k-points, bands at 6 k-points, spin-polarised): 61 s on 16 vCPUs (AMD EPYC)."]}}